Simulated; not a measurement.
{"formula": "Sn5O6", "space_group": "P2_1/c", "property": "large polarons", "method": {"name": "r²SCAN+rVV10, by Fröhlich's model and Feynman's solution of it, from the band masses, the Born charges and the vibrations at Γ, with the response to a field in r²SCAN", "program": "dft", "known_error": "In our tests on six simple semiconductors and halides, the electrons' coupling lay within 20% of the value that follows from measurements in five (listed by Devreese, arXiv:cond-mat/0004497) and was half of it in CuCl (whose measured phonon we took from memory), and holes, edges of d or f bands and compounds of Pb, Bi or Po weren't tested."}, "notes": ["Spin–orbit coupling is left out. Where an edge is made of the levels of Sn, other than s levels, it can change that carrier's mass severalfold, and the other values change with the mass.", "Masses are in electron masses, at the polar phonons' energy from each band edge, and α is the Fröhlich coupling. The model leaves out short-range forces, which can trap a carrier whatever its α.", "Here k is in the reciprocal vectors of the cell that is given.", "The remaining notes are on the crystal's structure and ground state.", "The gap in r²SCAN+rVV10 is typically 20 to 30% too narrow, by our tests."], "structure": {"cell": {"a": 13.536, "b": 4.845, "c": 5.771, "beta": 91.93}, "sites": [["Sn", "2a", 0, 0, 0], ["Sn", "4e", 0.1954, 0.0015, 0.345], ["Sn", "4e", 0.4009, -0.0014, 0.8217], ["O", "4e", 0.0578, 0.1981, 0.2908], ["O", "4e", 0.1386, 0.6808, 0.5363], ["O", "4e", 0.4573, 0.1853, 0.1266]], "relaxed_in": "r²SCAN+rVV10", "starting_structure": "a calculated one from the Materials Project"}, "values": {"electron_frohlich_coupling": 1.02, "electron_polaron_binding_meV": 62, "electron_polaron_mass_m_e": 0.73, "hole_frohlich_coupling": 1.12, "hole_polaron_binding_meV": 68, "hole_polaron_mass_m_e": 0.94, "mean_longitudinal_polar_phonon_meV": 60}, "ground_state": {"method": "r²SCAN+rVV10", "program": "dft", "energy_above_hull_meV_per_atom": 38, "magnetic_order": "none"}, "notes_on_the_results": {"notes": ["ε∞ is 6.03 and ε₀ is 11.5, and 1/ε∞ − 1/ε₀, as a mean over directions, is 0.0793. The longitudinal polar modes that screen most lie between 30 and 81 meV.", "Electrons, at a point near k = (0.5, 0.11, 0): the conductivity mass is 0.59, and α uses ⟨√m⟩² = 0.69. Summed over the polar modes, α is 1.02, and with a mean phonon of 60 meV the length √(ħ/2mω) is 9.6 Å. The polaron is bound by 62.3 meV, and its mass is 0.73. With the band's anisotropy, the coupling is taken to add to the polaron's mass as α = 1.21 would in a round band. By direction and band, the masses run from about 0.30 to 1.4 or more, so one mass stands for them only roughly.", "Holes, at a point near k = (0, 0.19, 0): the conductivity mass is 0.74, and α uses ⟨√m⟩² = 0.84. Summed over the polar modes, α is 1.12, and with a mean phonon of 60 meV the length √(ħ/2mω) is 8.7 Å. The polaron is bound by 68.2 meV, and its mass is 0.94. With the band's anisotropy, the coupling is taken to add to the polaron's mass as α = 1.32 would in a round band. By direction and band, the masses run from about 0.44 to 2.6 or more, so one mass stands for them only roughly."]}, "run_times": {"this_property": ["r²SCAN+rVV10 finite-difference Γ-point phonons with their ground state (22 atoms, 40 k-points): 3.4 min on 16 vCPUs (AMD EPYC).", "r²SCAN DFPT permittivity and Born charges with their ground state (22 atoms, 40 k-points, further k-points of its own for the field's response): 54 s on 16 vCPUs (AMD EPYC).", "r²SCAN+rVV10 single point with band energies, 4 runs (22 atoms, 24 k-points): from 9 s (bands at 15 k-points) to 33 s (bands at 197 k-points) on 16 vCPUs (AMD EPYC), summing to 85 s.", "r²SCAN+rVV10 single point with band energies, 2 runs (22 atoms, 24 k-points, bands at 1 k-point): 11 to 13 s each on 4 vCPUs (AMD EPYC).", "Together these used 93 vCPU-minutes."]}}